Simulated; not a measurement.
{"formula": "Na3YSb2Te6", "space_group": "C2/m", "property": "electric field gradients and quadrupole couplings", "method": {"name": "r²SCAN+rVV10", "program": "dft", "known_error": "In our tests on 74 crystals, 83 quadrupole couplings of various elements lay typically 10% from the measured ones, and within 25% four times in five, though small ones can be far off."}, "notes": ["The gradients are for atoms at rest. Vzz is the tensor's principal value of largest size. A coupling is the size of eQVzz/h, for the isotope's tabulated quadrupole moment Q (Stone, IAEA, INDC(NDS)-0833, 2021). A site's number counts its element's sites in the structure's order.", "Spin–orbit coupling is left out, which can move the gradients at and beside Sb and Te. In our tests it moved some heavy elements' by next to nothing, and Bi's in Bi₂Se₃ by over half.", "The remaining notes are on the crystal's structure and ground state.", "The gap in r²SCAN+rVV10 is typically 20 to 30% too narrow, by our tests.", "With spin–orbit coupling a gap in r²SCAN+rVV10 is usually too narrow, so it needn't be nearer the real one than the gap without."], "structure": {"cell": {"a": 7.626, "b": 13.21, "c": 7.851, "beta": 108.87}, "sites": [["Na", "2a", 0, 0, 0], ["Na", "4g", 0, 0.33, 0], ["Y", "2d", 0, 0.5, 0.5], ["Sb", "4h", 0, 0.1664, 0.5], ["Te", "4i", 0.2434, 0, 0.7352], ["Te", "8j", 0.2449, 0.3324, 0.7329]], "relaxed_in": "r²SCAN+rVV10", "starting_structure": "a calculated one from the Alexandria database"}, "values": {"sites": {"Na1": {"Vzz_1e21_V_per_m2": -0.23, "asymmetry": 0.17, "isotope": "23Na", "quadrupole_coupling_size_MHz": 0.591, "highest_NQR_line_MHz": 0.297}, "Na2": {"Vzz_1e21_V_per_m2": -0.141, "asymmetry": 0.7, "isotope": "23Na", "quadrupole_coupling_size_MHz": 0.355, "highest_NQR_line_MHz": 0.192}, "Y": {"Vzz_1e21_V_per_m2": 0.9, "asymmetry": 0.36}, "Sb": {"Vzz_1e21_V_per_m2": -0.69, "asymmetry": 0.03, "Vzz_axis": "at 53° to its shortest bond (to Te)", "isotope": "121Sb", "quadrupole_coupling_size_MHz": 9.05, "highest_NQR_line_MHz": 2.71}, "Te1": {"Vzz_1e21_V_per_m2": -22.8, "asymmetry": 0.03}, "Te2": {"Vzz_1e21_V_per_m2": -23.1, "asymmetry": 0.02}}}, "ground_state": {"method": "r²SCAN+rVV10", "program": "dft", "energy_above_hull_meV_per_atom": 3, "magnetic_order": "none"}, "notes_on_the_results": {"notes": ["By Löwdin's projections, Sb's p orbital along the axis of Vzz holds 0.87 electrons, and the two across it 0.86 each on average. These counts move charge from anions to cations, so they compare only between sites with like neighbours, and to about 0.03 electron. In our tests an imbalance of under 0.2 electron followed the gradient poorly."]}, "run_times": {"this_property": ["r²SCAN+rVV10 single point with electric field gradients (12 atoms, 108 k-points): 12 s on 16 vCPUs (Intel Xeon).", "r²SCAN+rVV10 single point (12 atoms, 108 k-points): 23 s on 16 vCPUs (Intel Xeon).", "Together these used 9.3 vCPU-minutes."]}}